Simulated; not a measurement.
{"material": "amorphous SiO₂/largely crystalline HfO₂ with an oxide layer of 50% Pa and 50% Ti, at 3.6×10¹⁴ cations/cm²", "family": "thinner and thicker dipole layers between amorphous silica and largely crystalline hafnia", "design": {"dopant": "Pa", "codopant": "Ti", "share": 50, "cations": 4}, "added_cations_1e14_per_cm2": {"Pa": 1.81, "Ti": 1.81}, "method": "Learned potentials made this structure. NEP89 quenched the two films, and PET-MAD relaxed them, and then, with every mass set to 25 u, melted the middle of the stack at 5000 K, held it at 3200 K for 4.5 ps, cooled it to 1400 K in 9 ps and then to 100 K, and relaxed it. r²SCAN at 500 eV (PAW, Γ point, dipole correction) then relaxed it for up to 12 steps, towards 0.12 eV/Å. Atoms tagged 0 stayed where the potentials put them, and those tagged 2 moved as one body. The undoped stacks' and crystalline oxides' values were calculated beforehand in the DFT code, with the same PAW files. A threshold shift is the vacuum step of a blank, which is the same stack with a layer of HfO₂, less this stack's. The blank's layer has as many cations as this one. What HSE06 adds to the blank is taken from a blank with eight. No cell was tested for whether bonds still join the silica to the hafnia.", "check_against_measurements": "At this dose the method failed its check. With La, Al and Y, mean shifts from the blank were 0.165 V off, where predicting no shift gives 0.166, though the three came out in the measured order. From the stack with no layer, which wasn't the check's zero, they were 0.05 V off. The measured values were interpolated or scaled from other doses, and the other elements and quantities are unchecked at this one. No measured shift was compared for Pa. Measured with Ti alone, in other stacks: about +0.25 V for 1 nm of its oxide (Maeng et al., Applied Physics Letters 96, 082905, 2010).", "limits": "There is no silicon channel, gate metal or fixed charge, and the layer was put at the interface by hand. The potentials have no explicit long-range electrostatics. PET-MAD's energies favour large dipoles more than r²SCAN's do, so it probably exaggerates differences between layers. The slab's free faces can set its gap. The melt's height is fixed by an assumed volume for each oxide, which the added thickness mostly repeats.", "note": "This is one small glass. Its step scatters from glass to glass by 0.6 to 1.2 V, depending on the layer, so only the mean of many is a prediction. A state's shares are as the DFT code divides it among the atoms, and another division would give other shares.", "zero_of_the_shifts": "The blank only adds HfO₂ to HfO₂, which should shift nothing, yet its vacuum step lies 0.21 ± 0.05 V from that of the stack with no layer, for an unknown cause. So the zero of these shifts is unsure by about that much, and those from the blank were mostly more negative than the measured ones. This layer's mean shift is negative from the blank and positive from the stack with no layer, so the calculation doesn't show which way it moves a threshold.", "threshold_shift_of_all_cells_V": {"mean": -0.113, "standard_error": 0.058, "cells": 128, "mean_from_the_stack_with_no_layer": 0.1}, "r2SCAN": {"vacuum_step_hafnia_less_silica_eV": -0.873, "slab_gap_eV": 2.835, "highest_filled_state_shares": {"O": 0.95, "Si": 0.0, "Hf": 0.05, "Ti": 0.0, "Pa": 0.0}, "lowest_empty_state_shares": {"O": 0.1, "Si": 0.0, "Hf": 0.01, "Ti": 0.0, "Pa": 0.88}, "threshold_shift_V": 0.214, "largest_force_left_eV_per_angstrom": 0.105, "dopants": {"Pa": {"effective_coordination_number": 5.3, "oxygen_bond_angstrom": 2.163, "share_of_its_oxygens_on_Si": 0.33, "share_of_its_oxygens_on_Hf": 0.67}, "Ti": {"effective_coordination_number": 4.5, "oxygen_bond_angstrom": 1.892, "share_of_its_oxygens_on_Si": 0.1, "share_of_its_oxygens_on_Hf": 0.8}}, "Si_O_Si_bridges": 44, "oxygens_on_one_Si": 8, "O_O_bonds": 0}, "structure_from_the_learned_potentials": {"cell_angstrom": [10.5, 10.5, 28.0], "elements": "O O Si O O Si O O O O Si Si O Si O O Si Si Si O Si O O O Si Si O O O O Si Si O O O O Si O O O O O Si O Si Si O Si O O O O Si O O O O O O O O Si O Si Si Si O O Si O O O O O Hf O O O O O O Hf Hf Hf Hf O Hf Hf O O O O O O O Hf O Hf O O O O O O Hf O Hf Hf O O Hf O Hf O O O O O Hf Hf Hf O O Hf O O O Hf O O O Hf Hf O O Hf O O O O Hf Hf O O O O O O Ti O O O Pa O Pa O Ti", "tags": "1001110011011110011100101001010001101000000101000011000101100111111101012112212121111221111122222121122112221122212211111111222211122122121122221111111111111", "positions_angstrom": [[10.213, 5.515, 11.602], [4.109, 6.675, 7.483], [1.584, 4.051, 8.006], [9.266, 9.9, 12.221], [7.571, 6.006, 10.926], [1.178, 5.389, 10.794], [2.352, 7.379, 5.73], [8.678, 5.124, 7.623], [5.616, 1.79, 9.69], [8.859, 3.454, 9.75], [1.629, 8.667, 6.45], [8.698, 5.974, 12.116], [8.25, 2.679, 14.495], [1.275, 8.274, 9.626], [7.653, 1.943, 11.529], [1.655, 8.47, 8.076], [7.398, 9.168, 8.539], [3.466, 9.87, 11.019], [9.336, 10.027, 10.615], [0.405, 5.315, 14.819], [3.836, 0.393, 6.308], [2.869, 3.189, 7.538], [3.352, 1.008, 16.815], [0.127, 3.354, 7.842], [3.87, 5.738, 12.456], [7.943, 5.652, 6.259], [7.91, 9.407, 5.439], [10.414, 9.041, 9.969], [6.96, 10.434, 7.619], [4.821, 9.775, 10.082], [5.672, 6.67, 7.902], [6.789, 10.482, 5.998], [5.194, 10.15, 5.758], [3.096, 0.866, 10.392], [1.157, 6.718, 9.902], [5.534, 3.272, 6.664], [9.432, 8.729, 13.346], [0.074, 8.82, 5.962], [6.182, 8.06, 8.598], [6.534, 6.389, 6.571], [7.602, 4.289, 5.387], [2.514, 9.981, 6.056], [3.943, 3.288, 6.308], [1.946, 9.592, 15.106], [9.007, 8.393, 6.165], [4.518, 0.697, 13.327], [3.984, 0.674, 7.913], [2.973, 6.073, 6.477], [8.116, 2.613, 7.29], [3.692, 1.853, 5.554], [2.385, 5.25, 11.89], [1.53, 4.266, 9.658], [9.042, 3.619, 8.137], [3.614, 4.779, 5.654], [7.008, 1.477, 5.354], [0.45, 8.155, 13.388], [8.846, 6.849, 5.612], [2.394, 8.752, 10.689], [10.051, 2.896, 12.192], [8.65, 8.45, 7.763], [5.913, 5.393, 8.871], [4.431, 0.733, 9.421], [9.748, 1.052, 10.272], [9.138, 2.386, 10.964], [6.132, 2.324, 11.128], [6.11, 5.42, 10.5], [8.608, 7.434, 12.809], [6.066, 3.916, 11.058], [7.038, 2.917, 6.124], [7.882, 9.652, 9.986], [1.665, 5.462, 7.228], [5.175, 1.793, 12.31], [0.42, 5.936, 22.64], [6.679, 2.544, 18.374], [2.656, 4.142, 18.526], [8.06, 7.677, 20.631], [5.34, 0.682, 20.826], [8.909, 0.787, 16.837], [8.104, 2.425, 22.586], [5.206, 7.621, 17.653], [0.414, 2.436, 22.645], [2.986, 7.664, 18.432], [10.012, 3.615, 14.06], [0.044, 5.68, 17.212], [6.429, 4.224, 14.292], [0.413, 9.438, 22.646], [6.812, 4.176, 22.213], [7.07, 7.783, 18.603], [9.155, 4.043, 16.861], [0.88, 0.549, 17.043], [4.767, 4.68, 13.311], [6.618, 9.582, 19.111], [8.06, 4.174, 20.628], [8.104, 9.422, 22.592], [5.339, 4.182, 20.823], [1.562, 7.687, 22.217], [0.089, 0.684, 20.829], [2.408, 0.443, 18.566], [2.81, 7.693, 20.63], [1.522, 6.025, 18.535], [3.354, 1.39, 14.193], [8.06, 0.673, 20.633], [5.339, 7.685, 20.825], [9.206, 2.408, 18.967], [5.019, 2.197, 17.193], [0.087, 7.686, 20.83], [4.224, 2.432, 21.112], [6.81, 7.677, 22.216], [3.801, 9.484, 19.021], [0.559, 2.197, 15.113], [1.56, 0.686, 22.22], [8.109, 5.921, 22.586], [9.475, 2.431, 21.115], [6.324, 0.526, 16.875], [5.663, 2.43, 22.64], [2.855, 9.438, 22.591], [1.222, 4.038, 17.062], [3.974, 2.362, 18.99], [7.979, 4.145, 18.534], [10.1, 9.309, 17.214], [0.021, 2.39, 17.332], [8.947, 9.477, 14.715], [1.444, 2.32, 18.787], [7.691, 0.629, 18.573], [2.811, 4.184, 20.627], [2.86, 5.937, 22.581], [2.858, 2.44, 22.589], [9.477, 5.93, 21.114], [1.428, 9.027, 18.277], [4.166, 4.112, 17.086], [6.15, 5.528, 15.672], [9.473, 9.433, 21.118], [6.809, 0.677, 22.218], [9.37, 9.796, 18.994], [5.667, 5.93, 22.637], [4.227, 5.933, 21.109], [9.282, 5.77, 18.876], [0.089, 4.181, 20.829], [3.978, 5.834, 18.985], [0.272, 7.526, 16.383], [1.565, 4.184, 22.215], [4.223, 9.434, 21.116], [5.662, 9.43, 22.644], [2.81, 0.691, 20.634], [3.804, 9.935, 12.576], [8.32, 8.232, 17.22], [3.061, 6.89, 16.435], [8.232, 4.889, 13.268], [2.058, 0.821, 15.373], [3.447, 6.957, 13.435], [5.797, 0.062, 14.103], [6.602, 5.613, 18.316], [1.81, 7.311, 14.754], [5.872, 2.642, 15.366], [7.496, 0.735, 15.114], [4.843, 6.187, 11.195], [5.126, 5.849, 17.177]]}, "structure_after_r2SCAN": {"cell_angstrom": [10.5, 10.5, 28.0], "elements": "O O Si O O Si O O O O Si Si O Si O O Si Si Si O Si O O O Si Si O O O O Si Si O O O O Si O O O O O Si O Si Si O Si O O O O Si O O O O O O O O Si O Si Si Si O O Si O O O O O Hf O O O O O O Hf Hf Hf Hf O Hf Hf O O O O O O O Hf O Hf O O O O O O Hf O Hf Hf O O Hf O Hf O O O O O Hf Hf Hf O O Hf O O O Hf O O O Hf Hf O O Hf O O O O Hf Hf O O O O O O Ti O O O Pa O Pa O Ti", "tags": "1001110011011110011100101001010001101000000101000011000101100111111101012112212121111221111122222121122112221122212211111111222211122122121122221111111111111", "positions_angstrom": [[10.212, 5.515, 11.572], [4.109, 6.675, 7.483], [1.584, 4.051, 8.006], [9.246, 9.895, 12.222], [7.594, 6.062, 10.894], [1.181, 5.385, 10.778], [2.352, 7.379, 5.73], [8.678, 5.124, 7.623], [5.594, 1.891, 9.644], [8.861, 3.452, 9.74], [1.629, 8.667, 6.45], [8.708, 5.98, 12.095], [8.216, 2.614, 14.336], [1.281, 8.265, 9.622], [7.668, 1.89, 11.449], [1.655, 8.47, 8.076], [7.398, 9.168, 8.539], [3.48, 9.9, 10.965], [9.34, 10.016, 10.611], [0.401, 5.285, 14.737], [3.836, 0.393, 6.308], [2.869, 3.189, 7.538], [3.337, 0.907, 16.672], [0.127, 3.354, 7.842], [3.888, 5.735, 12.401], [7.943, 5.652, 6.259], [7.91, 9.407, 5.439], [10.416, 9.006, 10.0], [6.96, 10.434, 7.619], [4.866, 9.854, 10.07], [5.672, 6.67, 7.902], [6.789, 10.482, 5.998], [5.194, 10.15, 5.758], [3.088, 0.899, 10.359], [1.176, 6.71, 9.887], [5.534, 3.272, 6.664], [9.504, 8.705, 13.316], [0.074, 8.82, 5.962], [6.182, 8.06, 8.598], [6.534, 6.389, 6.571], [7.602, 4.289, 5.387], [2.514, 9.981, 6.056], [3.943, 3.288, 6.308], [1.974, 9.544, 14.937], [9.007, 8.393, 6.165], [4.534, 0.706, 13.261], [3.984, 0.674, 7.913], [2.973, 6.073, 6.477], [8.116, 2.613, 7.29], [3.692, 1.853, 5.554], [2.382, 5.257, 11.881], [1.545, 4.259, 9.654], [9.042, 3.619, 8.137], [3.614, 4.779, 5.654], [7.008, 1.477, 5.354], [0.519, 8.136, 13.226], [8.846, 6.849, 5.612], [2.439, 8.762, 10.622], [10.066, 2.887, 12.142], [8.65, 8.45, 7.763], [5.913, 5.393, 8.871], [4.435, 0.8, 9.41], [9.778, 1.028, 10.244], [9.157, 2.363, 10.925], [6.163, 2.347, 11.087], [6.148, 5.435, 10.488], [8.627, 7.423, 12.826], [6.175, 3.943, 11.097], [7.038, 2.917, 6.124], [7.886, 9.648, 9.985], [1.665, 5.462, 7.228], [5.2, 1.82, 12.265], [0.402, 5.837, 22.464], [6.664, 2.465, 18.193], [2.633, 4.054, 18.357], [8.043, 7.578, 20.455], [5.322, 0.583, 20.65], [8.869, 0.746, 16.673], [8.087, 2.326, 22.41], [5.238, 7.518, 17.466], [0.397, 2.337, 22.469], [2.951, 7.582, 18.263], [9.992, 3.6, 14.013], [0.023, 5.611, 17.032], [6.425, 4.126, 14.154], [0.395, 9.34, 22.471], [6.795, 4.077, 22.037], [7.081, 7.666, 18.454], [9.141, 3.953, 16.653], [0.859, 0.469, 16.859], [4.73, 4.647, 13.255], [6.62, 9.473, 18.915], [8.043, 4.075, 20.452], [8.087, 9.323, 22.416], [5.322, 4.083, 20.647], [1.545, 7.588, 22.042], [0.072, 0.585, 20.653], [2.376, 0.336, 18.404], [2.792, 7.594, 20.455], [1.507, 5.949, 18.35], [3.38, 1.414, 14.124], [8.042, 0.574, 20.457], [5.322, 7.586, 20.649], [9.19, 2.328, 18.802], [4.988, 2.115, 17.044], [0.07, 7.587, 20.655], [4.207, 2.333, 20.936], [6.793, 7.578, 22.04], [3.778, 9.389, 18.841], [0.543, 2.148, 14.973], [1.543, 0.588, 22.045], [8.092, 5.822, 22.41], [9.458, 2.332, 20.939], [6.319, 0.435, 16.71], [5.646, 2.331, 22.464], [2.838, 9.339, 22.415], [1.191, 3.954, 16.923], [3.961, 2.269, 18.819], [7.976, 4.05, 18.36], [10.06, 9.218, 16.99], [0.01, 2.303, 17.187], [9.104, 9.424, 14.729], [1.43, 2.22, 18.626], [7.673, 0.539, 18.424], [2.793, 4.086, 20.451], [2.843, 5.838, 22.405], [2.84, 2.341, 22.413], [9.46, 5.832, 20.938], [1.403, 8.941, 18.08], [4.139, 4.011, 16.916], [6.21, 5.359, 15.587], [9.456, 9.334, 20.942], [6.792, 0.578, 22.042], [9.353, 9.728, 18.783], [5.649, 5.831, 22.461], [4.21, 5.834, 20.933], [9.278, 5.65, 18.706], [0.072, 4.082, 20.653], [3.961, 5.746, 18.8], [0.324, 7.464, 16.193], [1.548, 4.085, 22.04], [4.206, 9.335, 20.94], [5.645, 9.331, 22.468], [2.793, 0.592, 20.458], [3.794, 9.965, 12.519], [8.383, 8.005, 17.091], [3.064, 6.828, 16.277], [8.235, 4.874, 13.212], [2.042, 0.766, 15.233], [3.513, 6.99, 13.345], [5.817, 0.01, 13.978], [6.581, 5.514, 18.224], [1.847, 7.281, 14.623], [5.885, 2.51, 15.207], [7.484, 0.714, 15.006], [4.857, 6.177, 11.148], [5.128, 5.752, 17.058]]}, "run_times": ["melt and quench of 2 cells with the learned potential PET-MAD, 64 runs (157 atoms): 2,881 to 5,072 s each on 4 vCPUs (AMD EPYC, Intel Xeon).", "r²SCAN relaxation, 128 runs (157 atoms): 194 to 1,286 s each on 16 vCPUs (AMD EPYC, Intel Xeon).", "HSE06 single point, 4 runs (157 atoms): 409 to 692 s each on 16 vCPUs (AMD EPYC)."]}